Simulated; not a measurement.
{"formula": "Rh6PdPt2", "space_group": "P4_2/mnm", "property": "Bader charges", "method": {"name": "r²SCAN, with Bader's analysis of the density", "program": "our DFT code", "known_error": "In our tests on over 100 crystals, our DFT code's and VASP's mean charges of an element differed by 0.01 e in the median, and by about 0.3 e at most, in perchlorates, where our DFT code's match a calculation with all the electrons."}, "notes": ["A Bader charge is not an oxidation state: in a salt it's usually smaller, and in an alloy it also counts how the atoms share the space.", "Our own script averages the atoms' charges, and gives any maximum of the density on a bond between two like atoms of a non-metal or metalloid to those atoms.", "Electrons between the atoms, as in an electride, count as an atom's unless the density has a maximum there.", "The values leave out spin–orbit coupling."], "caution": "The crystal's structure or ground state is in some doubt; see the notes after the results.", "values": {"mean_charges_e": {"Rh": 0.1, "Pd": -0.01, "Pt": -0.3}, "mean_basin_volumes_Å3": {"Rh": 13.7, "Pd": 13.9, "Pt": 15.9}}, "structure": {"cell": {"a": 8.154, "c": 3.845}, "sites": [["Rh", "4f", 0.3306, 0.3306, 0], ["Rh", "8i", 0.0014, 0.3381, 0], ["Pd", "2a", 0, 0, 0], ["Pt", "4g", 0.3315, 0.6685, 0]], "relaxed_in": "r²SCAN", "starting_structure": "a calculated one from the Alexandria database"}, "ground_state": {"method": "r²SCAN", "program": "our DFT code", "energy_above_hull_meV_per_atom": 29, "magnetic_order": "ferromagnetic", "kind_of_order_is_decided_in_this_method": false}, "notes_on_the_results": {"notes": ["The remaining notes are on the crystal's structure and ground state.", "The magnetic order is undecided, since the lowest states are too close to rank with confidence. DFT often gives a metal weak moments that the real one lacks, so this one's may not be real."]}, "run_times": {"this_property": ["Our DFT code, r²SCAN single point with Bader charges (18 atoms, 350 k-points, spin-polarised): 2.5 min on 16 vCPUs (Intel Xeon)."]}}